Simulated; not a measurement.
{"formula": "SrBiO(AsO4)", "space_group": "P-1", "property": "lattice thermal conductivity", "of": {"temperature_K": 600}, "method": {"name": "the phonons' Boltzmann equation with three-phonon, four-phonon and isotope scattering, and wave-like tunnelling between branches, on forces from r²SCAN", "program": "The DFT code, phono3py 4.13 and FourPhonon 1.3, with our own scripts for the force constants", "known_error": "In our test of r²SCAN near 300 K on 7 crystals with such strongly damped phonons, it was typically a factor of 1.4 from the measured value, and mostly too low."}, "notes": ["The crystal is taken as perfectly ordered, and any mixing of its elements on one kind of site, as in a solid solution, would usually lower the conductivity, and greatly if their masses differ widely.", "The conductivity is a mean over directions, for the perfect lattice as it is at 0 K, whether or not that survives to this temperature.", "The force constants were fitted to the forces in 142 randomly displaced supercells, with Born charges found by perturbation theory with r²SCAN.", "The strongest bonds set the cubic forces' share, which says little of a loosely held atom.", "The carriers' medians are weighted by the heat that each mode carries, and that of the free path needn't be the product of the other two. These medians follow whichever modes still carry the heat, so more scattering can raise them.", "Branches are counted from the lowest at each wavevector.", "The phonons' mesh has 441 wavevectors, and a listed mode's share of the heat is that of all its equivalent wavevectors together. The modes nearest Γ also stand for the longer waves that the mesh misses, so their shares, and those of the lowest frequencies, depend on the mesh. The four-phonon rates are sampled at random, so the lifetime and share of a mode that is scattered mostly that way can be far off.", "Tunnelling between branches is in the conductivity, and is left out of the shares of the heat and of the medians.", "Wavevectors q are in the reciprocal axes of the conventional cell.", "The vibrations are calculated without spin–orbit coupling, which can shift them with such heavy atoms.", "The remaining notes are on the crystal's structure and ground state.", "With spin–orbit coupling a gap in r²SCAN is usually too narrow, so it needn't be nearer the real one than the gap without."], "caution": "Some of these results are doubtful; see the notes after them.", "structure": {"cell": {"a": 5.859, "b": 7.063, "c": 7.11, "alpha": 105.67, "beta": 110.55, "gamma": 100.45}, "sites": [["Sr", "2i", 0.1816, 0.115, 0.3287], ["Bi", "2i", 0.4087, 0.7448, 0.9646], ["As", "2i", 0.1802, 0.656, 0.3672], ["O", "2i", 0.0433, 0.226, 0.6315], ["O", "2i", 0.0533, 0.4061, 0.2003], ["O", "2i", 0.2602, 0.9941, 0.969], ["O", "2i", 0.3716, 0.6666, 0.6154], ["O", "2i", 0.3885, 0.8006, 0.3034]], "relaxed_in": "r²SCAN", "starting_structure": "a guess, made by putting other elements into another crystal's structure, and relaxing or resizing it with learned potentials"}, "values": {"conductivity_W_per_m_K": 1.6, "conductivity_by_axis_W_per_m_K": {"a": 1.6, "b": 1.5, "c": 1.8}, "principal_conductivities_W_per_m_K": [1.3, 1.6, 1.9], "isotopically_pure_conductivity_W_per_m_K": 1.6, "conductivity_in_100_nm_grains_W_per_m_K": 1.4, "conductivity_by_axis_within_one_100_nm_grain_W_per_m_K": {"a": 1.4, "b": 1.3, "c": 1.5}, "frequency_below_which_heat_is_carried_in_100_nm_grains_cm-1": {"50%": 45, "90%": 407}, "percent_of_heat_by_the_lowest_three_branches_in_100_nm_grains": 74, "lattice_thermal_diffusivity_mm2_per_s": 0.67, "isochoric_heat_capacity_MJ_per_m3_K": 2.43, "heat_carriers": {"median_free_path_nm": 13, "median_speed_km_per_s": 2.2, "median_lifetime_ps": 5.3, "percent_of_heat_capacity_that_carries_half_the_heat": 0.92}, "frequency_below_which_heat_is_carried_cm-1": {"50%": 40, "90%": 262}, "percent_of_heat_by_frequency_cm-1": {"0 to 100": 83, "100 to 200": 6, "200 to 300": 2, "300 to 400": 1, "400 to 500": 2, "500 to 600": 1, "600 to 700": 0, "700 to 800": 4, "over 800": 1}, "percent_of_heat_by_branch": {"1": 29, "2": 30, "3": 19, "4": 1, "5": 1, "6": 1, "7 to 48": 18}, "modes_that_carry_the_most_heat": [{"branch": 2, "at": "q = (1/9, 0, 0)", "equivalent_wavevectors": 2, "frequency_cm-1": 16, "speed_km_per_s": 2.4, "lifetime_ps": 43, "percent_of_heat": 2.4}, {"branch": 2, "at": "q = (0, 0, 1/7)", "equivalent_wavevectors": 2, "frequency_cm-1": 22, "speed_km_per_s": 3.3, "lifetime_ps": 16, "percent_of_heat": 1.8}, {"branch": 3, "at": "q = (0, 1/7, 0)", "equivalent_wavevectors": 2, "frequency_cm-1": 30, "speed_km_per_s": 3.8, "lifetime_ps": 11, "percent_of_heat": 1.7}, {"branch": 3, "at": "q = (1/9, 0, 0)", "equivalent_wavevectors": 2, "frequency_cm-1": 28, "speed_km_per_s": 4.0, "lifetime_ps": 9.9, "percent_of_heat": 1.6}, {"branch": 1, "at": "q = (0, 1/7, 0)", "equivalent_wavevectors": 2, "frequency_cm-1": 13, "speed_km_per_s": 1.9, "lifetime_ps": 42, "percent_of_heat": 1.6}, {"branch": 2, "at": "q = (1/9, 0, −1/7)", "equivalent_wavevectors": 2, "frequency_cm-1": 18, "speed_km_per_s": 2.4, "lifetime_ps": 24, "percent_of_heat": 1.6}, {"branch": 3, "at": "q = (1/9, 0, −1/7)", "equivalent_wavevectors": 2, "frequency_cm-1": 34, "speed_km_per_s": 4.3, "lifetime_ps": 7.2, "percent_of_heat": 1.4}, {"branch": 3, "at": "q = (0, 0, 1/7)", "equivalent_wavevectors": 2, "frequency_cm-1": 31, "speed_km_per_s": 4.0, "lifetime_ps": 8.2, "percent_of_heat": 1.4}], "heat_capacity_weighted_anharmonic_linewidth_percent_of_frequency": 6.2, "cubic_forces_at_classical_thermal_displacements_percent_of_harmonic": 22, "four_phonon_percent_of_heat_carrying_phonons_scattering": 15, "tunnelling_percent_of_conductivity": 23}, "ground_state": {"method": "r²SCAN", "program": "dft", "energy_above_hull_meV_per_atom": 0, "magnetic_order": "none"}, "notes_on_the_results": {"notes": ["The direction of the lowest principal value lies 35° from b.", "The conductivity would be 18% higher without four-phonon scattering, and unchanged in the relaxation-time approximation.", "Our own correction for the longest sound waves, which phono3py's mesh samples poorly, gives 11% of the conductivity.", "The grains' walls are taken to scatter every phonon. The conductivity in grains includes 0.37 W/(m K) of tunnelling, which was calculated again with the walls' scattering added to the modes' widths. The values by axis within one grain include tunnelling.", "Tunnelling isn't calculated again for the mean values without four-phonon scattering and with one isotope of each element, but is held at 0.37 W/(m K).", "By the fitted force constants, the lowest optical mode at Γ is 72 cm⁻¹, with 60% of its kinetic energy on Bi, 18% on Sr, 12% on As and 11% on O; and the lowest mode of the waves that double the cell, at q = (0, 1/2, 1/2), is 32 cm⁻¹, with 54% of its kinetic energy on Bi, 16% on O, 15% on As and 15% on Sr. Under 40 cm⁻¹ the fit can be off by tens of cm⁻¹, and can hide a weak instability. A mode can be low because its atoms are heavy, so these shares needn't show which atom is held most loosely.", "At 600 K its phonons are strongly damped. Heat then also shifts their frequencies, which is left out, and can change the value by a third or more.", "A separate calculation of its harmonic spectrum, by frozen waves, found no imaginary mode at its own wavevectors.", "The remaining notes are on the crystal's structure and ground state.", "Without spin–orbit coupling, a wide gap in r²SCAN of an oxide of Bi is typically within about 10% of the measured edge of absorption."]}, "run_times": {"this_property": ["Drawing of randomly displaced supercells: 3 s on 4 vCPUs (AMD EPYC).", "r²SCAN single point, 120 runs: from 7 s (64 atoms, 4 k-points) to 22 s (80 atoms, 6 k-points) on 16 vCPUs (AMD EPYC), summing to 25 min.", "r²SCAN single point, 26 runs: from 14 s (48 atoms, 4 k-points) to 25 s (80 atoms, 2 k-points) on 4 vCPUs (AMD EPYC), summing to 8.1 min.", "r²SCAN DFPT permittivity and Born charges with their ground state (16 atoms, 36 k-points, further k-points of its own for the field's response): 22 s on 16 vCPUs (AMD EPYC).", "phono3py and FourPhonon, phonon Boltzmann transport with three-phonon scattering and randomly sampled four-phonon processes, after a fit of force constants to given forces (16 atoms, 441 three-phonon q-points): 9.5 min on 16 vCPUs (AMD EPYC).", "Together these used 9.8 vCPU-hours."]}}